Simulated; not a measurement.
{"formula": "Zr2Ta4C3As3", "space_group": "C2/c", "property": "relaxed structure and formation energy", "method": {"name": "r²SCAN", "program": "dft", "known_error": "On compounds other than oxides and halides in our tests, it missed measured formation enthalpies by 0.06 eV per atom and volumes by 1.6% on average. Its competing phases and elements may have used any of our builds. Put on one zero, their energies agreed within 0.13 meV per atom in nine of ten, but about one magnetic run in fifty ended in another state."}, "notes": ["A learned potential took the relaxation's first steps, and DFT finished it. No distortion of lower symmetry was looked for, except any that an order of spins or orbitals brings, so the crystal may be unstable against one.", "The values with spin–orbit coupling rest on a further run, with no atom moved. All the others leave it out.", "The hull is built from a list of measured and predicted phases of these elements, in the same method. Most of those were relaxed by a learned potential and then loosely by DFT, which in a few left the potential's cell as it was.", "In our tests the cohesive energies of 22 transition metals missed by 0.4 eV per atom on average, and a compound carries its elements' errors in proportion.", "The states at the Fermi level are averaged over about 0.1 eV.", "A label such as Ta1 counts that element's sites, in the structure's order.", "The formation energy is relative to ω-Zr (lower in r²SCAN than its usual form), bcc Ta, graphite and black As (not its usual form).", "Our list of phases has no other structure of this formula, so none was compared."], "values": {"formation_energy_eV_per_atom": -0.859, "energy_above_hull_meV_per_atom": 38, "cohesive_energy_eV_per_atom": 7.08, "band_gap_eV": 0.0, "states_at_fermi_level_per_eV_per_atom": 0.22, "unenhanced_sommerfeld_coefficient_mJ_per_K2_per_mol_of_atoms": 0.53, "density_g_per_cm3": 10.89, "volume_Å3_per_atom": 14.83, "magnetic_order": "none", "formation_energy_with_spin_orbit_eV_per_atom": -0.857, "band_gap_with_spin_orbit_eV": 0.0, "states_at_fermi_level_with_spin_orbit_per_eV_per_atom": 0.23, "dimensions_of_bonding": 3, "is_polar": false, "nearest_neighbours_Å": {"Ta–C": 2.23, "Zr–C": 2.32, "Ta–As": 2.68}, "neighbours": {"Zr": "3 C (1 at 2.32 and 2 at 2.33 Å), 3 As (1 at 2.68 and 2 at 2.70 Å), 8 Ta (2 at 3.05, 2 at 3.34 and 4 at 3.39 Å) and 2 Zr at 3.13 and 3.55 Å [ZrC₃As₃ octahedron, angles 81 to 96°]", "Ta1 and Ta2": "3 C at 2.23 to 2.24 Å, 3 As at 2.68 to 2.70 Å, 5 Ta (2 at 2.97 and 3 at 3.34 to 3.39 Å) and 4 Zr at 3.05 to 3.39 Å [TaC₃As₃ octahedron, angles 76 to 99°]", "C1 and C2": "4 Ta at 2.23 to 2.24 Å and 2 Zr at 2.32 to 2.33 Å", "As1 and As2": "4 Ta at 2.68 to 2.70 Å and 2 Zr at 2.68 to 2.70 Å"}, "lowest_mixture_of_other_formulas": [{"formula": "Ta6C5", "space_group": "P3_112", "share_of_atoms": 0.458, "formation_energy_eV_per_atom": -0.718, "structure_is_by_analogy": true}, {"formula": "ZrAs", "space_group": "P6_3/mmc", "share_of_atoms": 0.333, "formation_energy_eV_per_atom": -1.332, "structure_is_from": "the Materials Project"}, {"formula": "TaAs2", "space_group": "C2/m", "share_of_atoms": 0.125, "formation_energy_eV_per_atom": -0.537, "structure_is_from": "the Materials Project"}, {"formula": "TaC", "space_group": "Fm-3m", "share_of_atoms": 0.083, "formation_energy_eV_per_atom": -0.688, "structure_is_from": "the Materials Project"}], "energy_above_that_mixture_meV_per_atom": 38}, "structure": {"cell": {"a": 10.108, "b": 5.84, "c": 12.517, "beta": 105.61}, "sites": [["Zr", "8f", 0.0475, 0.0817, 0.8973], ["Ta", "8f", 0.1142, 0.4137, 0.0925], ["Ta", "8f", 0.2206, 0.4186, 0.4076], ["C", "4c", 0.25, 0.25, 0], ["C", "8f", 0.0852, 0.2557, 0.4999], ["As", "4e", 0, 0.5701, 0.25], ["As", "8f", 0.1737, 0.0905, 0.2505]], "relaxed_in": "r²SCAN", "before_relaxation": {"source": "a calculated one from the Open Quantum Materials Database", "space_group": "C2/c", "cell": {"a": 10.111, "b": 5.842, "c": 12.644, "beta": 105.45}, "sites": [["Zr", "8f", 0.0477, 0.082, 0.8976], ["Ta", "8f", 0.1141, 0.413, 0.0922], ["Ta", "8f", 0.2209, 0.4184, 0.4078], ["C", "4c", 0.25, 0.25, 0], ["C", "8f", 0.0854, 0.2564, 0.5], ["As", "4e", 0, 0.5692, 0.25], ["As", "8f", 0.1739, 0.0898, 0.2506]]}}, "notes_on_the_results": {"notes": ["Through its 3 C and 3 As, Zr shares a face with 1 Zr, edges with 1 Zr and 8 Ta, and corners with 1 Zr (Zr–C–Zr 180°) and 8 Ta. Through its 3 C and 3 As, each Ta shares a face with 1 Ta, edges with 4 Zr and 5 Ta, and corners with 4 Zr and 5 Ta (Ta–C/As–Ta 140 to 180°).", "No lower state came from starting with parallel spins."]}, "run_times": {"relaxation_and_ground_state": ["The learned potential PET-MAD, first guess at the structure, which DFT may not use (24 atoms): 12 s on 4 vCPUs (AMD EPYC).", "r²SCAN single point, 5 runs (24 atoms): from 9 s to 30 s (both of those: 100 k-points, spin-polarised, light settings) on 16 vCPUs, summing to 95 s.", "r²SCAN relaxation (24 atoms, 120 k-points, 6 steps): 33 s on 16 vCPUs (Intel Xeon).", "r²SCAN single point with band energies (24 atoms, 144 k-points, bands at 202 k-points): 76 s on 16 vCPUs (Intel Xeon).", "r²SCAN single point with density of states (24 atoms, 50 k-points, 400-point k-mesh for the density of states): 26 s on 16 vCPUs (Intel Xeon).", "r²SCAN+SOC single point with density of states (24 atoms, 50 k-points, 400-point k-mesh for the density of states): 1.8 min on 16 vCPUs (Intel Xeon).", "Together these used 90 vCPU-minutes."]}}